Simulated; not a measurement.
{"formula": "Mg2NiAu8", "space_group": "Immm", "property": "plasma frequency and Fermi velocity", "method": {"name": "r²SCAN", "program": "The DFT code and BoltzTraP2 26.3.1", "known_error": "In our tests on 28 metals, its plasma frequencies missed the measured ones by 13% in the median and were mostly too high, most of all in the magnets Fe and FeSn, at 1.7 and 2.6 times the measured."}, "notes": ["BoltzTraP2 interpolated the bands from 1178 irreducible k-points. The sums over the Fermi surface are at 300 K, without spin–orbit coupling. The plasma frequency is Drude's, unscreened. All electrons are taken to have one mean free path λ, which isn't calculated. Correlations that make electrons heavier are left out."], "structure": {"cell": {"a": 4.499, "b": 6.282, "c": 13.434}, "sites": [["Mg", "4i", 0, 0, 0.3074], ["Ni", "2a", 0, 0, 0], ["Au", "4h", 0, 0.2434, 0.5], ["Au", "4j", 0.5, 0, 0.1785], ["Au", "8l", 0, 0.2765, 0.1352]], "relaxed_in": "r²SCAN", "starting_structure": "a calculated one from the Alexandria database"}, "values": {"plasma_frequency_eV": 4.79, "rms_fermi_velocity_1e5_m_per_s": 6.41, "resistivity_times_mean_free_path_1e-16_ohm_m2": 14.6, "lowest_plasma_frequency_eV": 4.31, "highest_plasma_frequency_eV": 5.41, "resistivity_times_mean_free_path_along_best_axis_1e-16_ohm_m2": 11.8, "resistivity_times_mean_free_path_along_worst_axis_1e-16_ohm_m2": 17.5}, "ground_state": {"method": "r²SCAN", "program": "dft", "energy_above_hull_meV_per_atom": 78, "magnetic_order": "none"}, "notes_on_the_results": {"notes": ["The plasma frequency is 5.41 eV along a, 4.60 along c and 4.31 along b, with a root mean square of 4.79. On their own k-mesh, these sums have 0.37 states per eV and atom at the Fermi level.", "The resistivity times λ is 11.8 × 10⁻¹⁶ Ω m² along a, 15.6 along c and 17.5 along b, with a harmonic mean of 14.6."]}, "run_times": {"this_property": ["r²SCAN single point with band energies, 8 runs (11 atoms, 240 k-points): from 14 s (bands at 77 k-points) to 43 s (bands at 320 k-points) on 16 vCPUs (Intel Xeon), summing to 4.1 min.", "BoltzTraP2, band interpolation and Boltzmann transport, 4 runs (11 atoms, 6 bands): from 6 s (77 irreducible k-points) to 14 s (1,178 irreducible k-points) on 4 vCPUs (AMD EPYC), summing to 40 s.", "Together these used 69 vCPU-minutes."]}}